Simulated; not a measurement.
{"formula": "Y3Al5S12", "space_group": "Ia-3d", "property": "refractive index and optical absorption", "method": {"name": "r²SCAN by independent particles, moved to HSE06's gap, without excitons, local fields, phonons or spin–orbit coupling", "program": "dft", "known_error": "In our tests on 54 crystals with direct gaps over 1.2 eV, it missed the refractive index measured below the gap by 3% on average, while Abbe numbers were about a quarter too high, and absorption near the edge was often only half the measured."}, "notes": ["The onsets share the error of HSE06's gap. In our tests on 150 semiconductors to which it gave 1 to 4 eV, HSE06 missed the measured gap by 0.3 eV on average, and was up to about 1 eV too narrow in ionic ones.", "The remaining notes are on the crystal's structure and ground state.", "The gap in r²SCAN is typically 20 to 30% too narrow, by our tests."], "structure": {"cell": {"a": 14.869}, "sites": [["Y", "24c", 0.125, 0, 0.25], ["Al", "16a", 0, 0, 0], ["Al", "24d", 0.375, 0, 0.25], ["S", "96h", 0.0284, 0.0572, 0.6492]], "relaxed_in": "r²SCAN", "starting_structure": "a calculated one from the Alexandria database"}, "values": {"refractive_index_at_long_wavelengths": 2.38, "electronic_permittivity": 5.65, "refractive_index_at_589_nm": 2.48, "abbe_number": 18, "onset_of_direct_absorption_at_1_per_μm_eV": 3.5, "onset_above_band_gap_eV": 0.42, "onset_of_direct_absorption_at_10_per_μm_eV": 4.0, "direct_absorption_at_589_nm_per_μm": 0, "efficiency_of_an_ideal_solar_cell_0.5_μm_thick_by_direct_absorption_percent": 1.3}, "ground_state": {"method": "r²SCAN", "program": "dft", "energy_above_hull_meV_per_atom": 0, "magnetic_order": "none"}, "notes_on_the_results": {"notes": ["Every transition is moved up by 0.59 eV, which makes the least direct gap 3.09 eV, as in HSE06. That is also its band gap, to within 0.02 eV.", "The transition across r²SCAN's least direct gap, at Γ, is weak: its Kane energy 2|p|²/m is 0.06 eV, as a mean over polarisations. That is summed over the 6 transitions within about 0.03 eV of the lowest. The first transition at that point whose mean Kane energy is 1 eV or more lies 0.78 eV higher.", "Direct absorption that is under 1 per μm, but can still matter in a thick piece, begins at the least direct gap of 3.09 eV.", "Up to 10 eV, the mean ε₂, smoothed by 0.1 eV, has a peak of 11 at 6.5 eV.", "Sunlight (AM1.5G) offers 1.5 mA/cm² above the band gap of 3.08 eV, of which a film 500 nm thick on a mirror, with no reflection at its front, absorbs 0.5. With only the radiative loss of a perfect absorber with that gap, a film's efficiency would be 1.3%."]}, "run_times": {"this_property": ["HSE06 single point (80 atoms, 2×2×2 k-mesh): 66 s on 32 vCPUs (Intel Xeon).", "r²SCAN single point with independent-particle optics (80 atoms, 3×3×3 k-mesh, 611 bands, k·p interpolation between the k-points): 4.0 min on 16 vCPUs (Intel Xeon).", "r²SCAN single point with independent-particle optics (80 atoms, 3×3×3 k-mesh, 1 k-point for the optics, 204 empty bands): 64 s on 16 vCPUs (Intel Xeon).", "Together these used 1.9 vCPU-hours."]}}